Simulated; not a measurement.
{"formula": "C13H12O4", "space_group": "P2_1", "property": "spin–orbit splittings at the band edges", "method": {"name": "r²SCAN with spin–orbit coupling", "program": "dft", "known_error": "In our tests on 11 semiconductors with no atom heavier than tellurium, r²SCAN's split-off energies were typically 5% under the measured ones (in Carrier and Wei, arXiv:cond-mat/0403409), while its gaps are usually too narrow, and its spin splittings have had only one test against measurement (Sakano et al., arXiv:1205.3005)."}, "notes": ["The bands, and so the gap, were made self-consistent with spin–orbit coupling, with no atom moved.", "Coordinates of k are in the reciprocal axes of the conventional cell.", "The remaining notes are on the crystal's structure and ground state.", "In a crystal of molecules, the gap in r²SCAN+rVV10 was typically 35 to 45% narrower than by G₀W₀ in our tests."], "structure": {"cell": {"a": 9.63, "b": 4.61, "c": 11.672, "beta": 99.41}, "sites": [["C", "2a", 0.0516, -0.0201, 0.2902], ["C", "2a", 0.116, 0.1541, 0.3968], ["C", "2a", 0.163, 1, 0.0476], ["C", "2a", 0.1818, 0.8387, 0.2533], ["C", "2a", 0.2086, 0.1575, 0.9595], ["C", "2a", 0.2387, 0.0059, 0.1603], ["C", "2a", 0.2417, 0.9719, 0.4493], ["C", "2a", 0.2791, 0.8086, 0.6383], ["C", "2a", 0.331, 0.3231, 0.983], ["C", "2a", 0.3623, 0.1669, 0.1829], ["C", "2a", 0.3575, 0.1407, 0.5208], ["C", "2a", 0.3758, 0.0528, 0.6309], ["C", "2a", 0.4082, 0.3249, 0.0945], ["H", "2a", -0.0022, 0.1214, 0.2216], ["H", "2a", 0.0437, 0.1942, 0.4574], ["H", "2a", 0.0679, 0.8697, 0.0289], ["H", "2a", 0.1314, 0.3646, 0.6846], ["H", "2a", 0.1549, 0.3619, 0.3712], ["H", "2a", 0.1567, 0.6172, 0.223], ["H", "2a", 0.1496, 0.1491, 0.872], ["H", "2a", 0.3657, 0.4494, 0.9147], ["H", "2a", 0.4103, 0.3145, 0.4829], ["H", "2a", 0.423, 0.1663, 0.2697], ["H", "2a", 0.4478, 0.1357, 0.7043], ["H", "2a", 0.5054, 0.4474, 0.1118], ["O", "2a", 0.0422, 0.2625, 0.6825], ["O", "2a", 0.2028, 0.7604, 0.5322], ["O", "2a", 0.2652, 0.6593, 0.7212], ["O", "2a", 0.2859, 0.8199, 0.3582]], "relaxed_in": "r²SCAN+rVV10", "starting_structure": "a measured one from the Crystallography Open Database"}, "values": {"r²SCAN_gap_without_the_coupling_eV": 2.93, "r²SCAN_gap_with_the_coupling_eV": 2.93, "valence_top_at": "near k = (0.33, 0.5, 0.17)", "conduction_bottom_at": "Γ", "valence_spin_splitting_meV": 0, "conduction_spin_splitting_meV": 0, "conduction_spin_splitting_coefficient_α_eV_Å": "under 0.05"}, "ground_state": {"method": "r²SCAN+rVV10", "program": "dft", "energy_above_hull_meV_per_atom": 225, "magnetic_order": "none"}, "notes_on_the_results": {"notes": ["Without the coupling, neither edge is a threefold level that lies clear of the other bands, so no split-off energy is given.", "Spins at the valence edge: the band's two branches lie within 1 meV of each other. At the zone-boundary point k = (0.5, 0.5, 0) the level is fourfold, or nearly, so no one linear coefficient describes it.", "Spins at the conduction edge: the band's two branches lie within 1 meV of each other. Near Γ they have no splitting that is linear in k, or one with a coefficient under 0.05 eV Å.", "The remaining notes are on the crystal's structure and ground state.", "Its volume ends 8% smaller than in the measured structure from which it began. The calculation leaves out thermal and zero-point expansion."]}, "run_times": {"this_property": ["r²SCAN single point, 2 runs (58 atoms): 11 s (24 k-points) and 28 s (84 k-points) on 16 vCPUs (Intel Xeon).", "r²SCAN single point with band energies, 2 runs (58 atoms, 24 k-points): 15 s (bands at 36 k-points) and 46 s (bands at 73 k-points) on 16 vCPUs.", "r²SCAN+SOC single point with band energies (58 atoms, 24 k-points, with a search for the band edges over many further k-points): 2.1 min on 16 vCPUs (Intel Xeon).", "Together these used 61 vCPU-minutes."]}}